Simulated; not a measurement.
{"formula": "Mg4Ta2O9", "space_group": "P-3c1", "property": "the electronic and static permittivities, Born charges and optical vibrations at Γ", "method": {"name": "the dielectric response, starting from the crystal as relaxed in r²SCAN+rVV10", "program": "our DFT code", "run_in": "r²SCAN+rVV10", "as_run": ["Our DFT code calculated the response to a field by perturbation theory in r²SCAN, and the vibrations at Γ from displacements in r²SCAN+rVV10, for the relaxed crystal."], "by_quantity": ["birefringence: r²SCAN, of the electrons alone, at long wavelengths; in size", "electronic permittivity: r²SCAN", "refractive index: r²SCAN, of the electrons alone, at long wavelengths"], "in_general": "Perturbation theory gives the electronic permittivity and, except in most magnets, the Born charges. Where it can't take the ground state's functional, another stands in. Harmonic vibrations give the ions' part. Against measurements, r²SCAN's electronic permittivity was typically 5% off (HSE06's 2%), at worst 31% high or 66% low, and the top frequency 3%. Across 120 crystals, r²SCAN's static permittivity was typically 4% off below 20, and 21% above. Our DFT code gives the electrons' response and force constants. A repeat uses VASP. Our own scripts take slopes where runs give only forces or Berry phases, impose symmetry and sum rules, find the modes, and apply Gonze and Lee's formulas."}, "notes": ["Our DFT code calculated the response to a field by perturbation theory in r²SCAN, and the vibrations at Γ from displacements in r²SCAN+rVV10, for the relaxed crystal."], "structure": {"cell": {"a": 5.143, "c": 13.985}, "sites": [["Mg", "4d", "1/3", "2/3", 0.0163], ["Mg", "4d", "1/3", "2/3", 0.3094], ["Ta", "4c", 0, 0, 0.1425], ["O", "6f", 0.2889, 0, 0.25], ["O", "12g", 0.0286, 0.3474, 0.9154]], "relaxed_in": "r²SCAN+rVV10", "starting_structure": "a measured one from the Crystallography Open Database"}, "values": {"electronic_permittivity": "3.59 (in r²SCAN)", "static_permittivity": 11.7, "refractive_index": "1.896 (in r²SCAN)", "birefringence": "0.02 (in r²SCAN)", "lowest_optical_vibration_at_Γ_in_cm⁻¹": 77, "highest_vibration_at_Γ_without_the_longitudinal_shift_in_cm⁻¹": 822, "highest_vibration_at_Γ_with_the_longitudinal_shift_in_cm⁻¹": 822}, "notes_on_the_results": {"notes": ["Electronic permittivity ε∞, with the ions held: 3.62 in the plane of a and b and 3.54 along c, with a mean of 3.59. Well below the gap and above the vibrations, the mean gives a refractive index of 1.896, and the birefringence is 0.020, with the lower index for a field along c.", "Born charges in e, as means over directions: Mg1 +2.46, Mg2 +2.08 (principal values +1.58, +2.33 and +2.33), Ta +5.16, O1 −2.14 (principal values −2.66, −2.36 and −1.38), O2 −2.16 (principal values −3.54, −1.62 and −1.33).", "Static permittivity, with the ions free and the cell held: 11.2 in the plane of a and b and 12.7 along c, with a mean of 11.7. Of the 8.08 that the ions add to the mean, 1.64 comes from the vibration at 295 cm⁻¹ (kinetic energy 75% O and 19% Mg), 1.23 from that at 305 cm⁻¹ (61% O and 39% Mg) and 0.82 from that at 389 cm⁻¹ (80% O and 20% Mg). The polar vibrations' mean frequency, weighted by what each adds and taken over inverse squares, is 351 cm⁻¹. That leaves out those under 196 cm⁻¹, which together add only 0.08.", "Optical vibrations at Γ, without the longitudinal shift, run from 77 to 822 cm⁻¹, and number 87. The lowest one's kinetic energy is 71% Ta, 16% O and 13% Mg, and the highest one's 97% O. With the field that a long polar wave brings, the polar vibrations reach 814 cm⁻¹ at most, so the highest frequency is still the 822 of one that isn't polar."]}, "run_times": {"this_calculation": ["Our DFT code, r²SCAN+rVV10 finite-difference Γ-point phonons with their ground state (30 atoms, 36 k-points): 16 min on 16 vCPUs (AMD EPYC).", "Our DFT code, r²SCAN DFPT permittivity and Born charges with their ground state (30 atoms, 36 k-points, 36-point k-mesh for the field's response in a reduced basis): 97 s on 16 vCPUs (AMD EPYC).", "Together these used 4.7 vCPU-hours."]}}